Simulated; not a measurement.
{"formula": "Sr2NiBr6", "space_group": "P2_1/c", "property": "refractive index and optical absorption", "method": {"name": "r²SCAN+U+rVV10 by independent particles, moved to HSE06's gap, without excitons, local fields, phonons or spin–orbit coupling", "program": "dft", "known_error": "We have no test on magnets, and in our tests on 54 other crystals with direct gaps over 1.2 eV, it missed the refractive index measured below the gap by 3% on average."}, "notes": ["In a magnet one shift for all transitions is crude, and those within an ion's own shell, which colour many such crystals, are missing.", "The onsets share the error of HSE06's gap. In our tests on 44 magnetic insulators of 3d metals, HSE06 missed the measured gap, mostly an edge of absorption, by 0.7 eV on average, and was usually too wide.", "Coordinates of k are in the reciprocal axes of the conventional cell.", "The remaining notes are on the crystal's structure and ground state.", "In our tests on five chlorides and bromides, the gap in r²SCAN with a U was up to 1.5 eV too narrow.", "r²SCAN+U+rVV10 can choose the wrong magnetic order, or give one to a crystal that really has none."], "values": {"refractive_index_at_long_wavelengths": 1.91, "electronic_permittivity": 3.64, "refractive_index_at_589_nm": 1.95, "refractive_index_at_589_nm_by_polarisation": {"at 5° from a": 1.95, "nearly perpendicular to the ab plane": 1.96, "along b": 1.96}, "birefringence_at_long_wavelengths": 0.01, "birefringence_at_589_nm": 0.012, "abbe_number": 27, "onset_of_direct_absorption_at_1_per_μm_eV": 3.74, "onset_above_band_gap_eV": 0.03, "onset_of_direct_absorption_at_10_per_μm_eV": 4.09, "direct_absorption_at_589_nm_per_μm": 0, "efficiency_of_an_ideal_solar_cell_0.5_μm_thick_by_direct_absorption_percent": 0.4}, "structure": {"cell": {"a": 6.784, "b": 7.745, "c": 11.775, "beta": 124.3}, "sites": [["Sr", "4e", 0.2848, 0.1075, 0.7459], ["Ni", "2a", 0, 0, 0], ["Br", "4e", 0.1411, 0.0211, 0.2492], ["Br", "4e", 0.2156, 0.7007, 0.0519], ["Br", "4e", 0.3695, 0.169, 0.0525]], "relaxed_in": "r²SCAN+U+rVV10 (U = 2.4 eV on Ni)", "starting_structure": "a calculated one from the Alexandria database"}, "ground_state": {"method": "r²SCAN+U+rVV10", "program": "dft", "energy_above_hull_meV_per_atom": 5, "magnetic_order": "antiferromagnetic"}, "notes_on_the_results": {"notes": ["Every transition is moved up by 0.93 eV, which makes the least direct gap 3.72 eV, as in HSE06. That is also its band gap, to within 0.02 eV.", "The transition across r²SCAN+U+rVV10's least direct gap, at the zone-boundary point k = (0.5, 0.5, −0.5), is forbidden or nearly so: its Kane energy 2|p|²/m is under 0.01 eV. No transition at that point up to 3.0 eV higher has a mean Kane energy of 1 eV.", "The polarisations' onsets lie close together: their spread, from where one reaches 1 per μm to where all do, is 0.07 eV.", "Up to 11 eV, the mean ε₂, smoothed by 0.1 eV, has peaks of 1.3 at 4.2 eV and 6.9 at 8.2 eV."]}, "run_times": {"this_property": ["HSE06 single point with band energies (18 atoms, 18 k-points, bands at 7 k-points, spin-polarised): 98 s on 16 vCPUs (Intel Xeon).", "r²SCAN+U+rVV10 single point with independent-particle optics (18 atoms, 72 k-points, 201 bands, k·p interpolation between the k-points, spin-polarised): 84 s on 16 vCPUs (AMD EPYC).", "r²SCAN+U+rVV10 single point with independent-particle optics (18 atoms, 72 k-points, 1 k-point for the optics, 69 empty bands, spin-polarised): 2.0 min on 16 vCPUs (Intel Xeon).", "Together these used 81 vCPU-minutes."]}}